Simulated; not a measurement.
{"series": "CH2CH(O)CCH*, on the clean faces of conductors", "what_changes": "the face", "about": "These values are gathered from the members' own records, and the series may have further members that aren't given here. A pair of members is compared in the methods that have both. The methods disagree on it if two put it in opposite orders, each by more than any stated margin, and it's otherwise too close to tell if one is within that margin. Signs are counted likewise. A percentage is null where the mean size is within the margin. Agreement between methods doesn't show that they're right.", "quantities": [{"quantity": "the energy of 4 CH4(g) + H2O(g) → CH2CH(O)CCH* + 7 H2(g), in eV", "methods_and_checks": ["Plane-wave PAW DFT. rev-vdW-DF2 made the structures and vibrations, from starts that learned potentials proposed, and r²SCAN+rVV10, optB88-vdW and RPBE are single points on those structures. optB88-vdW is close kin to rev-vdW-DF2, so their agreement shows little, and RPBE has no dispersion, so it binds large fragments too weakly. A star marks what is adsorbed. Each fragment is alone in its cell on a clean face, where a film that grows is crowded and rough. Energies are electronic, with no zero-point energy unless they say so. Against 9 binding energies of H, O and small molecules on Ru, Rh and Ir, derived from measurements, the mean absolute error was 0.33 eV (29% of the mean size) in rev-vdW-DF2, 0.49 (43%) in r²SCAN+rVV10, 0.33 (29%) in optB88-vdW and 0.29 (25%) in RPBE. In rev-vdW-DF2, all of them were too strong. RPBE's error is mostly that of NH₃ and two alkanes, which it binds too weakly or not at all. In rev-vdW-DF2, 7 differences between them of over 0.2 eV (0.61 on average) were 25% off, and 100% had the right sign. So rev-vdW-DF2 missed our pass mark (0.2 eV and 25%, with differences under 50% off and 85% right in sign). Trends between faces are barely tested. No measured case had a halogen, a precursor or a large ligand, or was on Mo or a compound."], "members": [{"member": "Ir(100)", "rev-vdW-DF2": 3.47, "r²SCAN+rVV10": 3.67, "optB88-vdW": 3.53, "RPBE": 5.42}, {"member": "Rh(100)", "rev-vdW-DF2": 3.92, "r²SCAN+rVV10": 4.18, "optB88-vdW": 3.96, "RPBE": 5.92}], "agreement": {"margin": 0.05, "all methods but RPBE": {"on_each_member's_sign": {"agree": 2, "disagree": 0}, "on_each_pair's_order": {"agree": 1, "disagree": 0}}, "all methods": {"on_each_member's_sign": {"agree": 2, "disagree": 0}, "on_each_pair's_order": {"agree": 1, "disagree": 0}}, "r²SCAN+rVV10 against rev-vdW-DF2": {"on_each_member's_sign": {"agree": 2, "disagree": 0}, "on_each_pair's_order": {"agree": 1, "disagree": 0}, "mean_difference": 0.23, "mean_absolute_difference_as_percent_of_the_mean_size": 6.2, "mean_absolute_difference_in_changes_between_members_as_percent_of_their_mean_size": 13.3}, "optB88-vdW against rev-vdW-DF2": {"on_each_member's_sign": {"agree": 2, "disagree": 0}, "on_each_pair's_order": {"agree": 1, "disagree": 0}, "mean_difference": 0.05, "mean_absolute_difference_as_percent_of_the_mean_size": 1.4, "mean_absolute_difference_in_changes_between_members_as_percent_of_their_mean_size": 4.4}, "RPBE against rev-vdW-DF2": {"on_each_member's_sign": {"agree": 2, "disagree": 0}, "on_each_pair's_order": {"agree": 1, "disagree": 0}, "mean_difference": 1.97, "mean_absolute_difference_as_percent_of_the_mean_size": 53.5, "mean_absolute_difference_in_changes_between_members_as_percent_of_their_mean_size": 11.1}}}]}